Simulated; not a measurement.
{"formula": "Sc3CP", "space_group": "Cmcm", "property": "magnetic moments under pressure", "method": {"name": "r²SCAN, from cells of slightly less and more volume with the shape and atoms relaxed, at 0 K", "program": "dft", "known_error": "In our tests of r²SCAN on three strongly magnetic metals, the net moment's fall with pressure was within 12% of the measured one in two of them, but three times too small in YFe₂, and in 29 crystals whose d ln m/d ln V was 1 or more, another meta-GGA found no magnetic order in half, and typically differed by a factor of two in the rest."}, "caution": "The crystal's structure or ground state is in some doubt; see the notes after the results.", "values": {"log_moment_slope_with_log_volume": 0.56, "hydrostatic_bulk_modulus_GPa": 112}, "structure": {"cell": {"a": 3.508, "b": 11.132, "c": 8.53}, "sites": [["Sc", "4c", 0, 0.0669, 0.25], ["Sc", "8f", 0, 0.371, 0.0578], ["C", "4a", 0, 0, 0], ["P", "4c", 0, 0.7455, 0.25]], "relaxed_in": "r²SCAN", "starting_structure": "a calculated one, made by putting other elements into a structure from the Materials Project or the Crystallography Open Database and relaxing it with the learned potential PET-OMat"}, "ground_state": {"method": "r²SCAN", "program": "dft", "energy_above_hull_meV_per_atom": 0, "magnetic_order": "antiferromagnetic"}, "notes_on_the_results": {"notes": ["With 2% less and more volume (steps of 0.02 in ln V), and the shape and atoms relaxed, in the same magnetic order, the pressure changes by +2.33 and −2.15 GPa, which is a bulk modulus of 112 GPa. Each 1% of volume changes a by 0.28%, b by 0.48% and c by 0.24%.", "The integral of the spin density's size, which is 0.21 μB per atom, changes by −1.10% when squeezed and by +1.13% when stretched, so d ln m/d ln V is 0.56.", "The remaining notes are on the crystal's structure and ground state.", "Only some starts reach its moments, and DFT often gives such a metal moments that the real one lacks, so this one's may not be real."]}, "run_times": {"this_property": ["r²SCAN relaxation in a fixed cell, 6 runs (20 atoms, 280 k-points, spin-polarised): from 33 s (2 steps) to 51 s (3 steps) on 16 vCPUs (AMD EPYC), summing to 4.2 min."]}}